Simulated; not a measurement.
{"formula": "C2H5ClN4", "space_group": "P2_1/c", "property": "band gap", "method": {"name": "HSE06, without phonons or spin–orbit coupling, but for the values that name the coupling", "program": "dft", "known_error": "In our tests on crystals of molecules or rare-gas atoms, HSE06's gap was 2 to 4.6 eV narrower than our G₀W₀'s and 3.8 narrower than one measured band gap, though 0.3 above one edge of absorption."}, "notes": ["Coordinates of k are in the reciprocal axes of the conventional cell."], "values": {"band_gap_eV": 5.76, "gap_type": "direct", "valence_top_at": "zone-boundary point k = (0.5, 0, 0)", "conduction_bottom_at": "zone-boundary point k = (0.5, 0, 0)", "least_direct_gap_eV": 5.76, "band_gap_with_spin_orbit_eV": 5.75}, "structure": {"cell": {"a": 4.966, "b": 7.239, "c": 14.594, "beta": 93.27}, "sites": [["C", "4e", 0.073, 0.0515, 0.3616], ["C", "4e", 0.1749, 0.7222, 0.5948], ["H", "4e", 0.1979, 0.2101, 0.4797], ["H", "4e", 0.2302, 0.5515, 0.8577], ["H", "4e", 0.2413, 0.6041, 0.5571], ["H", "4e", 0.3238, 0.5272, 0.3136], ["H", "4e", 0.3445, 0.147, 0.7397], ["N", "4e", 0.0566, 0.1829, 0.4254], ["N", "4e", 0.1458, 0.5678, 0.1933], ["N", "4e", 0.2182, 0.0499, 0.7648], ["N", "4e", 0.3068, 0.7084, 0.167], ["Cl", "4e", 0.4396, 0.225, 0.0896]], "relaxed_in": "r²SCAN+rVV10", "starting_structure": "a measured one from the Crystallography Open Database"}, "ground_state": {"method": "r²SCAN+rVV10", "program": "dft", "energy_above_hull_meV_per_atom": 282, "band_gap_eV": 4.68, "magnetic_order": "none"}, "notes_on_the_results": {"notes": ["The gap with spin–orbit coupling is HSE06's, less the 0.01 eV that the coupling takes from the gap in r²SCAN on this structure."]}, "run_times": {"this_property": ["HSE06 single point with band energies (48 atoms, 18 k-points, bands at 6 k-points): 29 s on 16 vCPUs (Intel Xeon).", "r²SCAN single point, 2 runs (48 atoms): 6 s (24 k-points) and 15 s (72 k-points) on 16 vCPUs (Intel Xeon).", "r²SCAN single point with band energies, 2 runs (48 atoms, 24 k-points): 4 s (bands at 5 k-points) and 14 s (bands at 37 k-points) on 16 vCPUs.", "r²SCAN+SOC single point with band energies (48 atoms, 24 k-points, with a search for the band edges over many further k-points): 28 s on 16 vCPUs (Intel Xeon).", "Together these used 26 vCPU-minutes.", "Of these, the runs added for a study of the band edges with spin–orbit coupling (methods run: r²SCAN, r²SCAN+SOC) used 18 vCPU-minutes.", "A calculation may also rest on runs that weren't added for it."]}}